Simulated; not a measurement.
{"formula": "Cs2CdFe(CN)6", "space_group": "Fm-3m", "property": "Seebeck coefficient against doping and temperature", "of": {"carriers": "electrons"}, "method": {"name": "Boltzmann equation at a constant relaxation time, on r²SCAN's bands with spin–orbit coupling", "program": "The DFT code and BoltzTraP2 26.3.1", "known_error": "In our only tests with gaps over 1 eV in r²SCAN, on three oxides and TiCoSb, whose gaps reach 2.2 eV, it fell short of all 14 measured coefficients, typically by a third."}, "notes": ["BoltzTraP2 interpolated the bands from 35 k-points that symmetry leaves distinct, and misses further points near the edges by about 1 meV.", "Each mass is that of one parabolic band with as many electrons and the same conductivity or Seebeck coefficient.", "While one sign of carrier conducts, the coefficient depends on how the relaxation time changes with energy, and not on its length. The second set of values has scattering in proportion to the density of states, which in doped crystals missed measurements by more, nearly always falling short, and sometimes had the wrong sign.", "Doping only moves the Fermi level in the static crystal's bands, which is crude at 10²¹ per cm³. Phonon drag and polarons are left out, and whether the crystal can be so doped or so heated isn't calculated.", "The remaining notes are on the crystal's structure and ground state.", "The gap in r²SCAN is typically 20 to 30% too narrow, by our tests."], "caution": "Some of these results are doubtful; see the notes after them.", "structure": {"cell": {"a": 10.711}, "sites": [["Cs", "8c", 0.25, 0.25, 0.25], ["Cd", "4a", 0, 0, 0], ["Fe", "4b", 0.5, 0.5, 0.5], ["C", "24e", 0.325, 0, 0], ["N", "24e", 0.216, 0, 0]], "relaxed_in": "r²SCAN", "starting_structure": "a calculated one from the Materials Project"}, "values": {"net_doping_per_cm3": [1e+18, 1e+19, 1e+20, 1e+21], "seebeck_coefficient_microvolt_per_K": {"300 K": [-740, -541, -343, -146], "600 K": [-801, -602, -404, -208], "900 K": [-847, -649, -451, -255]}, "seebeck_coefficient_with_scattering_by_density_of_states_microvolt_per_K": {"300 K": [-713, -515, -318, -130], "600 K": [-799, -601, -403, -211], "900 K": [-845, -647, -449, -254]}, "conductivity_over_relaxation_time_1e18_per_ohm_m_s": {"300 K": [0.0072, 0.072, 0.71, 6.1], "600 K": [0.0046, 0.046, 0.46, 4.2], "900 K": [0.0037, 0.037, 0.37, 3.5]}, "fermi_level_above_the_conduction_band_bottom_eV": {"300 K": [-0.17, -0.11, -0.05, 0.02], "600 K": [-0.4, -0.28, -0.16, -0.03], "900 K": [-0.63, -0.45, -0.27, -0.09]}, "conductivity_mass_in_electron_masses": {"300 K": [3.9, 3.9, 4.0, 4.6], "600 K": [6.1, 6.1, 6.1, 6.7], "900 K": [7.5, 7.5, 7.6, 8.0]}, "seebeck_mass_in_electron_masses": {"300 K": [6.7, 6.7, 6.6, 5.8], "600 K": [5.4, 5.4, 5.4, 5.1], "900 K": [5.2, 5.2, 5.2, 5.1]}, "highest_power_factor_over_relaxation_time_1e10_W_per_m_K2_s": {"300 K": 14, "600 K": 18, "900 K": 23}, "doping_at_that_power_factor_per_cm3": {"300 K": 6e+20, "600 K": 1e+21, "900 K": 1e+21}, "seebeck_coefficient_at_that_power_factor_microvolt_per_K": {"300 K": -188, "600 K": -208, "900 K": -255}, "gap_of_these_bands_eV": 4.68}, "ground_state": {"method": "r²SCAN", "program": "dft", "energy_above_hull_meV_per_atom": 12, "magnetic_order": "none"}, "notes_on_the_results": {"notes": ["The bands have a gap of 4.68 eV, against a gap of 4.71 eV without spin–orbit coupling.", "Within 0.3 eV of their bottom, the conduction bands have minima at a point near k = (0.39, 0, 0) (6 valleys), at Γ (one valley, 0.03 eV higher), at Γ (one valley, 0.09 eV higher), at Γ (one valley, shared by 2 bands, 0.19 eV higher) and further off at other points. Here k is in the reciprocal axes of the conventional cell. Valleys with a barrier of under 15 meV between them count as one.", "The highest power factor is sought among the dopings of 10¹⁷ to 10²¹ per cm³ that give the coefficient the carriers' own sign, and leave the Fermi level within 0.5 eV of the gap. At 600 and 900 K it is still rising at one of those limits."]}, "run_times": {"this_property": ["r²SCAN+SOC single point with band energies, 2 runs (16 atoms, 3×3×3 k-mesh): 6 s (bands at 10 k-points) and 13 s (bands at 55 k-points) on 16 vCPUs (AMD EPYC).", "r²SCAN+SOC single point with band energies (16 atoms, 3×3×3 k-mesh, bands at 2 k-points): 13 s on 4 vCPUs (AMD EPYC).", "BoltzTraP2, band interpolation and Boltzmann transport (16 atoms, 14 bands, 35 irreducible k-points): 6 s on 4 vCPUs (Intel Xeon).", "BoltzTraP2, band interpolation and search for valleys (16 atoms, 14 bands, 35 irreducible k-points): 3 s on 4 vCPUs (Intel Xeon).", "Together these used 6.5 vCPU-minutes."]}}